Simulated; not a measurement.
{"formula": "BaHfF6", "space_group": "R-3m", "property": "effective masses", "method": {"name": "r²SCAN without spin–orbit coupling or phonons, as the bare bands' conductivity masses, averaged over each edge's carriers at 300 K", "program": "The DFT code and BoltzTraP2 26.3.1", "known_error": "We have no test on bands as narrow as its holes', whose masses depend strongly on the functional, and whose real carriers often hop as small polarons, while in our tests the electrons' masses of 12 semiconductors were 8% off HSE06's."}, "notes": ["A carrier's mass is the harmonic mean over directions.", "The distance to the next band is the least at one k-point, among the states within 0.1 eV of the edge.", "The remaining notes are on the crystal's structure and ground state.", "The gap of a halide in r²SCAN is typically 25 to 35% too narrow, by our tests."], "values": {"electron_mass_mₑ": 1.1, "electron_masses_by_direction_mₑ": {"in the ab plane": 1.2, "along c": 1.0}, "electron_density_of_states_mass_mₑ": 1.0, "effective_density_of_conduction_states_at_300_K_per_cm3": 2.7e+19, "conduction_bottom_at": "Γ", "distance_to_the_next_conduction_band_eV": 0.35, "hole_mass_mₑ": 3.3, "hole_masses_by_direction_mₑ": {"in the ab plane": 2.4, "along c": 14}, "hole_density_of_states_mass_mₑ": 4.3, "effective_density_of_valence_states_at_300_K_per_cm3": 2.2e+20, "valence_top_at": "Γ", "distance_to_the_next_valence_band_eV": 0.32}, "structure": {"cell": {"a": 7.537, "c": 7.525}, "sites": [["Ba", "3a", 0, 0, 0], ["Hf", "3b", 0, 0, 0.5], ["F", "18h", 0.1204, 0.8796, 0.6643]], "relaxed_in": "r²SCAN", "starting_structure": "a calculated one from the Alexandria database"}, "ground_state": {"method": "r²SCAN", "program": "dft", "energy_above_hull_meV_per_atom": 36, "magnetic_order": "none"}, "notes_on_the_results": {"notes": ["The remaining notes are on the crystal's structure and ground state.", "The crystal lies 36 meV per atom above another structure of this formula, one built by analogy with a form of BaZrF₆, in space group P2_1/c."]}, "run_times": {"this_property": ["r²SCAN single point with band energies, 3 runs (8 atoms, 108 k-points): from 7 s (bands at 18 k-points) to 12 s (bands at 202 k-points) on 4 vCPUs (AMD EPYC), summing to 28 s.", "r²SCAN single point with band energies, 2 runs (8 atoms, 108 k-points, bands at 320 k-points): 7 to 8 s each on 16 vCPUs (AMD EPYC).", "BoltzTraP2, band interpolation and Boltzmann transport (8 atoms, 6 bands, 261 irreducible k-points): 10 s on 4 vCPUs (Intel Xeon).", "Together these used 6.5 vCPU-minutes."]}}